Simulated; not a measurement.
{"formula": "TaW2", "space_group": "Cmcm", "property": "optical response and colour of a metal", "method": {"name": "r²SCAN", "program": "dft", "known_error": "In our tests on 21 metals, its reflectance near 633 nm missed the measured one by 4 percentage points in the median, but by 19 to 28 in copper, TiN and AuAl₂, and in an earlier test by 38 in VN."}, "notes": ["The spectrum is that of independent particles, without local fields or spin–orbit coupling. The free electrons' damping isn't calculated, but taken as 0.1 eV. The transitions between bands are smeared by 0.1 eV, and their lifetimes, which would smooth peaks and dips, are left out.", "A reflectance is a flat surface's at normal incidence, and the colour is that of its mirror reflection in daylight. They and ε are means over polarisations. The film is free-standing and has that mean ε, and the sunlight is AM1.5G. The sphere is far smaller than the wavelength, and a value for a range is a mean over photon energy.", "The lowest plasmon is taken as the first energy at which ε₁ rises through zero with an ε₂ under 2, or under 5 if that zero is sharp."], "caution": "The crystal's structure or ground state is in some doubt; see the notes after the results.", "values": {"unscreened_plasma_energy_of_free_electrons_eV": 6.61, "least_unscreened_plasma_energy_over_polarisations_eV": 5.75, "polarisation_of_plasmon_and_onset": "along c", "lowest_plasmon_eV": null, "interband_onset_eV": null, "reflectance_percent": {"450 nm": 51, "550 nm": 54, "633 nm": 58, "650 nm": 59}, "permittivity_at_633_nm": {"ε1": -2.2, "ε2": 24}, "interband_ε2": {"0.5 eV": 38, "0.75 eV": 39, "1 eV": 40, "1.25 eV": 33, "1.5 eV": 28, "2 eV": 22, "3 eV": 19, "5 eV": 18}, "plasmonic_quality_−ε1/ε2_at_633_nm": 0.09, "colour_CIELAB": {"L*": 79, "a*": 2, "b*": 3, "C*": 4}, "sunlight_absorbed_by_an_opaque_piece_percent": 37, "daylight_through_a_10_nm_film_percent": 21, "width_of_hyperbolic_range_eV": 0.0, "absorption_of_a_small_sphere_in_water_um2_per_um3": {"400 to 700 nm": 12, "700 to 1350 nm": 4.4}, "mean_interband_ε2_from_800_to_2500_nm": 36}, "structure": {"cell": {"a": 3.203, "b": 13.646, "c": 4.526}, "sites": [["Ta", "4c", 0, 0.0829, 0.25], ["W", "4c", 0, 0.4134, 0.25], ["W", "4c", 0, 0.753, 0.25]], "relaxed_in": "r²SCAN", "starting_structure": "a calculated one from the Alexandria database"}, "ground_state": {"method": "r²SCAN", "program": "dft", "energy_above_hull_meV_per_atom": 6, "magnetic_order": "none"}, "notes_on_the_results": {"notes": ["The free electrons' plasma energy is 6.61 eV (6.7 along a, 5.7 along b and 7.3 along c). The plasmon is given for light polarised along c, where the crystal conducts best. That polarisation's ε₁ first rises through zero at 2.00 eV, but with an ε₂ of 21 that is too damped to count as a plasmon. That polarisation has no plasmon up to 24 eV.", "Up to 8 eV, the mean ε₂ of the transitions between bands has a local peak of 23 at 5.3 eV. For light polarised along c, the ε₂ of the transitions between bands is already over 1 at 0.3 eV, the lowest energy that is looked at, so no onset is given.", "At 633 nm, depending on the polarisation, it reflects 59% along a, 59% along b and 55% along c, a contrast of 4 points.", "The absorption of a small sphere of it in water has no strong, clear peak between 0.5 and 5 eV, but rises to 25 μm² per μm³ by 5 eV. The sphere's plasmon needs ε₁ near −3.5 and a small ε₂.", "From 2.01 eV to 2.29 eV, ε₁ is negative for one polarisation and positive for another, and that is the widest of several such stretches. But to count as hyperbolic it has to be larger in size than ε₂ in both, and no such range is 0.05 eV wide. Within that stretch it comes nearest at 2.16 eV, where ε is −1.3 + 22i along a, −0.86 + 22i along b and 1.3 + 21i along c.", "The remaining notes are on the crystal's structure and ground state.", "The crystal lies 6 meV per atom above another structure of this formula, one from OQMD in space group I4/mmm."]}, "run_times": {"this_property": ["r²SCAN single point with independent-particle optics (6 atoms, 640 k-points, 320-point k-mesh for the optics, 103 bands, k·p interpolation between the k-points): 89 s on 4 vCPUs (AMD EPYC)."]}}